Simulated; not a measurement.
{"formula": "MgGaAlSe4", "space_group": "I-4", "property": "spin–orbit splittings at the band edges", "method": {"name": "r²SCAN with spin–orbit coupling", "program": "dft", "known_error": "In our tests on 11 semiconductors with no atom heavier than tellurium, r²SCAN's split-off energies were typically 5% under the measured ones (in Carrier and Wei, arXiv:cond-mat/0403409), while its gaps are usually too narrow, and its spin splittings have had only one test against measurement (Sakano et al., arXiv:1205.3005)."}, "notes": ["The bands, and so the gap, were made self-consistent with spin–orbit coupling, with no atom moved.", "The remaining notes are on the crystal's structure and ground state.", "The gap in r²SCAN+rVV10 is typically 20 to 30% too narrow, by our tests."], "values": {"r²SCAN_gap_without_the_coupling_eV": 2.85, "r²SCAN_gap_with_the_coupling_eV": 2.73, "valence_top_at": "Γ", "conduction_bottom_at": "Γ", "valence_spin_splitting_meV": 0, "valence_spin_splitting_coefficient_α_eV_Å": "under 0.05", "conduction_spin_splitting_meV": 0, "conduction_spin_splitting_coefficient_α_eV_Å": "under 0.05"}, "structure": {"cell": {"a": 5.729, "c": 10.701}, "sites": [["Mg", "2a", 0, 0, 0], ["Ga", "2b", 0, 0, 0.5], ["Al", "2c", 0, 0.5, 0.25], ["Se", "8g", 0.2335, 0.2419, 0.636]], "relaxed_in": "r²SCAN+rVV10", "starting_structure": "a calculated one, made by putting other elements into a structure from the Materials Project or the Crystallography Open Database and relaxing it with the learned potential PET-OMat"}, "ground_state": {"method": "r²SCAN+rVV10", "program": "dft", "energy_above_hull_meV_per_atom": 1, "magnetic_order": "none"}, "notes_on_the_results": {"notes": ["Without the coupling, neither edge is a threefold level that lies clear of the other bands, so no split-off energy is given.", "Spins at the valence edge: the band's two branches lie within 1 meV of each other. Near Γ they have no splitting that is linear in k, or one with a coefficient under 0.05 eV Å. The fit gives about 0.019, which is too small to be resolved here.", "Spins at the conduction edge: the band's two branches lie within 1 meV of each other. Near Γ they have no splitting that is linear in k, or one with a coefficient under 0.05 eV Å. The fit gives about 0.046, which is too small to be resolved here."]}, "run_times": {"this_property": ["r²SCAN single point, 2 runs (7 atoms): 10 s (4×4×4 k-mesh) and 19 s (245 k-points) on 4 vCPUs (AMD EPYC).", "r²SCAN single point with band energies, 2 runs (7 atoms, 4×4×4 k-mesh): 12 s (bands at 18 k-points) and 19 s (bands at 62 k-points) on 4 vCPUs (AMD EPYC).", "r²SCAN+SOC single point with band energies (7 atoms, 4×4×4 k-mesh, with a search for the band edges over many further k-points): 20 s on 16 vCPUs (AMD EPYC).", "Together these used 9.3 vCPU-minutes."]}}